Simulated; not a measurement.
{"formula": "RhPdAl4", "space_group": "C2/m", "property": "plasma frequency and Fermi velocity", "method": {"name": "r²SCAN", "program": "The DFT code and BoltzTraP2 26.3.1", "known_error": "In our tests on 28 metals, its plasma frequencies missed the measured ones by 13% in the median and were mostly too high, most of all in the magnets Fe and FeSn, at 1.7 and 2.6 times the measured."}, "notes": ["BoltzTraP2 interpolated the bands from 614 irreducible k-points. The sums over the Fermi surface are at 300 K, without spin–orbit coupling. The plasma frequency is Drude's, unscreened. All electrons are taken to have one mean free path λ, which isn't calculated. Correlations that make electrons heavier are left out."], "structure": {"cell": {"a": 8.893, "b": 3.067, "c": 6.821, "beta": 112.51}, "sites": [["Rh", "2a", 0, 0, 0], ["Pd", "2c", 0, 0, 0.5], ["Al", "4i", 0.3398, 0, 0.1649], ["Al", "4i", 0.3384, 0, 0.6742]], "relaxed_in": "r²SCAN", "starting_structure": "a calculated one from the Alexandria database"}, "values": {"plasma_frequency_eV": 4.33, "rms_fermi_velocity_1e5_m_per_s": 7.94, "resistivity_times_mean_free_path_1e-16_ohm_m2": 22.1, "lowest_plasma_frequency_eV": 3.25, "highest_plasma_frequency_eV": 5.16, "resistivity_times_mean_free_path_along_best_axis_1e-16_ohm_m2": 17.0, "resistivity_times_mean_free_path_along_worst_axis_1e-16_ohm_m2": 35.7}, "ground_state": {"method": "r²SCAN", "program": "dft", "energy_above_hull_meV_per_atom": 73, "magnetic_order": "none"}, "notes_on_the_results": {"notes": ["The plasma frequency is 5.16 eV at 12° from c, 4.35 along b and 3.25 at 12° from the normal to the bc plane, with a root mean square of 4.33. On their own k-mesh, these sums have 0.16 states per eV and atom at the Fermi level.", "The resistivity times λ is 17.0 × 10⁻¹⁶ Ω m² at 12° from c, 20.5 along b and 35.7 at 12° from the normal to the bc plane, with a harmonic mean of 22.1."]}, "run_times": {"this_property": ["r²SCAN single point with band energies (6 atoms, 540 k-points, bands at 238 k-points): 15 s on 4 vCPUs (AMD EPYC).", "r²SCAN single point with band energies, 2 runs (6 atoms, 540 k-points): 7 s (bands at 614 k-points) and 7 s (bands at 320 k-points) on 16 vCPUs (AMD EPYC).", "BoltzTraP2, band interpolation and Boltzmann transport, 2 runs (6 atoms, 3 bands): 8 s (238 irreducible k-points) and 8 s (614 irreducible k-points) on 4 vCPUs (AMD EPYC).", "Together these used 5.8 vCPU-minutes."]}}